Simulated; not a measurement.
{"formula": "LaCo9Ga4", "space_group": "I4/mcm", "property": "Bader charges", "method": {"name": "r²SCAN, with Bader's analysis of the density", "program": "our DFT code", "known_error": "In our tests on over 100 crystals, our DFT code's and VASP's mean charges of an element differed by 0.01 e in the median, and by about 0.3 e at most, in perchlorates, where our DFT code's match a calculation with all the electrons."}, "notes": ["Sites are numbered by element in the order of the structure's list, and are given only where an element's atoms differ by 0.05 e or more.", "A Bader charge is not an oxidation state: in a salt it's usually smaller, and in an alloy it also counts how the atoms share the space.", "Our own script averages the atoms' charges, and gives any maximum of the density on a bond between two like atoms of a non-metal or metalloid to those atoms.", "Electrons between the atoms, as in an electride, count as an atom's unless the density has a maximum there.", "The remaining notes are on the crystal's structure and ground state.", "r²SCAN puts the magnetic metals Cr, Fe and Co too low in energy beside many of their compounds, so one that has been made can seem unstable, most of all where that element is among its competing phases.", "r²SCAN can give a metal moments that are too large, or that the real one lacks, and can choose the wrong order."], "structure": {"cell": {"a": 8.063, "c": 11.64}, "sites": [["La", "4a", 0, 0, 0.25], ["Co", "4d", 0, 0.5, 0], ["Co", "16k", 0.0584, 0.198, 0], ["Co", "16l", 0.1099, 0.6099, 0.3264], ["Ga", "16l", 0.1829, 0.6829, 0.1262]], "relaxed_in": "r²SCAN", "starting_structure": "a calculated one from the Alexandria database"}, "values": {"mean_charges_e": {"La": 1.58, "Co": -0.18, "Ga": 0.02}, "charges_of_unlike_sites_e": {"Co1": -0.1, "Co2": -0.17, "Co3": -0.22}, "mean_basin_volumes_Å3": {"La": 20.6, "Co": 12.6, "Ga": 13.8}}, "ground_state": {"method": "r²SCAN", "program": "our DFT code", "energy_above_hull_meV_per_atom": 52, "magnetic_order": "ferromagnetic"}, "run_times": {"this_property": ["Our DFT code, r²SCAN single point with Bader charges (28 atoms, 288 k-points, spin-polarised): 2.8 min on 16 vCPUs (Intel Xeon)."]}}